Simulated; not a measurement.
{"formula": "InGa2Te3", "space_group": "C2/m", "property": "doping limits", "method": {"name": "r²SCAN+rVV10 supercells of the charged native defects, at one k-point, corrected for their size, and set against HSE06's band edges", "program": "VASP 6.6.1, with our DFT code for the band edges and the permittivity, and pydefect 0.10.1 for the correction", "known_error": "Where two crystals' limits differed by 0.75 eV or more, the one with the lower value had reached the higher measured carrier density in 26 of 26 p-type pairs, mostly against three oxides, and 36 of 47 n-type ones, and in wide gaps the limits can be too hopeful by 0.7 eV or more."}, "notes": ["The limits are from vacancies of In, Ga and Te; the vacancy of a whole Ga₂ group; interstitial In, Ga and Te; the antisites In on Ga, In on Te, Ga on In, Ga on Te, Te on In and Te on Ga. Net charges are in brackets, with any spin. The elements' usual charges are no guide here, so each is taken with its electrons paired at growing charges of both signs, up to one that is too great for it, and beyond 4 only as far as its ions' full charges lead. Unpaired electrons are tried where one of those states has a level for them. A listed state needn't be the defect's stable one anywhere in the gap, and at a high charge may include carriers that the host traps beside it. A defect that rebuilds its bonds in a way that wasn't calculated may cost less, which would make a limit too hopeful. No group was calculated as an interstitial. The supercell has 48 atoms, and its images lie 10.9 Å apart. There, at one mean-value k-point, away from Γ, VASP relaxed 217 defect structures with PBEsol, and then, with r²SCAN+rVV10, each defect's best at each charge that it held. A relaxation stops, often at its first step in the second functional, once it is predicted to gain under 4 meV more in the first or 8 meV in the second, and that gain is counted. One that runs out of steps may have up to 50 meV left. The size correction (after Kumagai and Oba) uses a static permittivity of 8.2 to 12.7 by axis.", "A limit is the Fermi level at which the first of these native defects costs nothing, and says nothing of whether a dopant dissolves or is shallow.", "The remaining notes are on the crystal's structure and ground state.", "The gap in r²SCAN+rVV10 is typically 20 to 30% too narrow, by our tests."], "caution": "Some of these results are doubtful; see the notes after them.", "structure": {"cell": {"a": 17.896, "b": 4.152, "c": 10.808, "beta": 105.94}, "sites": [["In", "4i", 0.1398, 0, 0.4216], ["Ga", "4i", 0.243, 0, 0.2928], ["Ga", "4i", 0.4387, 0, 0.9159], ["Te", "4i", 0.1509, 0, 0.0534], ["Te", "4i", 0.1604, 0, 0.6903], ["Te", "4i", 0.4665, 0, 0.6842]], "relaxed_in": "r²SCAN+rVV10", "starting_structure": "a calculated one, made by putting other elements into a structure from the Materials Project or the Crystallography Open Database and relaxing it with the learned potential PET-OMat"}, "values": {"host_band_gap_eV": 1.61, "p_type_limit_above_valence_band_eV": -0.47, "n_type_limit_below_conduction_band_eV": 0.02, "growth_for_these_limits": "the best for each doping"}, "ground_state": {"method": "r²SCAN+rVV10", "program": "our DFT code", "energy_above_hull_meV_per_atom": 18, "magnetic_order": "none"}, "notes_on_the_results": {"notes": ["Aligned by the mean electrostatic potential, HSE06's valence-band top lies 0.16 eV below r²SCAN+rVV10's, and its conduction-band bottom 0.22 eV above r²SCAN+rVV10's, whose gap is 1.23 eV with the supercell's settings. These values leave out spin–orbit coupling, which narrows the ground state's gap by 0.06 eV. The chemical potentials are bounded by the crystal's competing phases, calculated in our DFT code with r²SCAN+rVV10 at 0 K. Any lower form of its own formula is ignored. These energies put the crystal 18 meV per atom above its competing phases of other formulas, which is within the functional's error, so it is taken as level with them, which narrows the chemical potentials' range or fixes them.", "p-type limit: −0.47 eV, counted from the valence-band top into the gap, and so inside the band. Only with the Fermi level there would interstitial In (3+) cost nothing. This is with chemical potentials, counted from the elements at 0 K, of −0.52 eV for In, −0.48 eV for Ga and −0.36 eV for Te, in equilibrium with solid GaTe from the Materials Project, solid InTe (structure by analogy) and solid In₇Te₁₀ from the Materials Project. The limit depends on how stable solid InTe really is, for which only a predicted structure was used.", "In that growth, with the Fermi level at the valence-band top, the formation energies, in the order in which the donors would pin it, are 1.41 eV for interstitial In (3+), 1.07 eV for interstitial In (2+, spin 1/2), 2.03 eV for interstitial Ga (3+), 1.38 eV for interstitial Ga (2+, spin 1/2), 2.31 eV for In on Te (3+), 2.63 eV for Te on Ga (3+), 1.76 eV for Te on In (2+, spin 1/2), 2.70 eV for Te on In (3+), 1.81 eV for the Te vacancy (2+), 0.92 eV for interstitial Ga (+), 2.79 eV for Ga on Te (3+), 3.80 eV for interstitial Te (4+), 2.93 eV for interstitial Te (3+, spin 1/2), 0.98 eV for interstitial In (+), 1.98 eV for interstitial Te (2+), 2.97 eV for the In vacancy (3+), 1.98 eV for Te on Ga (2+, spin 1/2), 2.23 eV for the In vacancy (2+, spin 1/2), 2.25 eV for In on Te (2+, spin 1/2), 3.65 eV for the Ga vacancy (3+), 1.35 eV for Te on Ga (+), 2.72 eV for Ga on Te (2+, spin 1/2), 2.98 eV for the Ga vacancy (2+, spin 1/2), 1.60 eV for Te on In (+), 1.82 eV for the Ga vacancy (+), 1.91 eV for In on Te (+), 1.92 eV for the Te vacancy (+, spin 1/2), 2.04 eV for interstitial Te (+, spin 1/2), 2.06 eV for the In vacancy (+), 2.50 eV for Ga on Te (+) and 3.11 eV for the Ga₂ vacancy (+, spin 1/2). Where a defect costs more at a greater charge, by these energies it never takes that charge with the Fermi level in the gap. Interstitial In (3+) has 5 Te at 2.89 to 3.06 Å and 1 Ga at 3.41 Å.", "n-type limit: 0.02 eV, counted from the conduction-band bottom into the gap. With the Fermi level there, the Ga vacancy (3−) costs nothing. By HSE06's edges that is too near the edge to tell whether n-type doping is hindered. This is with chemical potentials, counted from the elements at 0 K, of −0.04 eV for In, 0.00 eV for Ga and −0.83 eV for Te, in equilibrium with elemental Ga, solid GaTe from the Materials Project and solid InTe (structure by analogy).", "In that growth, with the Fermi level at the conduction-band bottom, the formation energies, in the order in which the acceptors would pin it, are −0.07 eV for the Ga vacancy (3−), −0.02 eV for In on Te (3−), 0.00 eV for Ga on Te (3−), 0.04 eV for Ga on Te (2−, spin 1/2), 0.08 eV for In on Te (2−, spin 1/2), 0.11 eV for the Ga vacancy (2−, spin 1/2), 0.27 eV for the In vacancy (3−), 0.09 eV for Ga on Te (−), 0.51 eV for the Te vacancy (4−), 0.34 eV for the Te vacancy (2−), 0.53 eV for the Te vacancy (3−, spin 1/2), 0.36 eV for In on Ga (2−), 0.81 eV for the Ga₂ vacancy (4−), 0.42 eV for Ga on In (2−), 0.24 eV for In on Te (−), 0.52 eV for the In vacancy (2−, spin 1/2), 0.30 eV for the Ga vacancy (−), 1.24 eV for the Ga₂ vacancy (3−, spin 1/2), 1.40 eV for Te on In (3−), 1.93 eV for Te on Ga (3−), 0.71 eV for the In vacancy (−), 0.72 eV for the Te vacancy (−, spin 1/2), 3.07 eV for interstitial In (4−, spin 1/2), 1.54 eV for Te on In (2−, spin 1/2), 2.49 eV for interstitial In (3−), 1.81 eV for Te on Ga (2−, spin 1/2), 3.03 eV for interstitial Ga (3−), 2.50 eV for interstitial In (2−, spin 1/2), 2.53 eV for the Ga₂ vacancy (2−), 2.71 eV for interstitial Ga (2−, spin 1/2), 2.76 eV for interstitial Te (2−), 1.69 eV for Te on Ga (−), 1.88 eV for Te on In (−), 2.00 eV for interstitial Ga (−), 2.33 eV for interstitial In (−) and 3.17 eV for interstitial Te (−, spin 1/2). Where a defect costs more at a greater charge, by these energies it never takes that charge with the Fermi level in the gap. For interstitial Te (4−) there is only a rough estimate from PBEsol, by which it would pin the Fermi level later. Around the Ga vacancy (3−), one In atom nearby moves 1.1 Å towards the site, and then has 6 Te at 3.18 to 3.72 Å, 2 In at 3.64 to 3.68 Å and 2 Ga at 3.88 Å.", "The Te vacancy (4+), the Te vacancy (3+), the Ga₂ vacancy (2+), In on Ga (2+), In on Ga (+), In on Te (5+), In on Te (4+), Ga on In (2+), Ga on In (+), Ga on Te (5+), Ga on Te (4+) and the Ga₂ vacancy (−) are left out, since each doesn't hold that charge here, and takes electrons from the valence band or from distant atoms. The Ga₂ vacancy (6−), In on Ga (4−), In on Ga (−), In on Ga (3−), Ga on In (4−), Ga on In (−), Ga on In (3−), Te on In (5−) and Te on Ga (5−) are left out, since each doesn't hold that charge here, and gives electrons to the conduction band or to distant atoms. Whether a defect holds a charge was tested only in PBEsol or r²SCAN, so a state that is left out might be held with the Fermi level between r²SCAN's band edge and HSE06's. Both limits lie beyond r²SCAN's own band edges, so such a state could pin the Fermi level sooner. A hole or an electron in a wide orbital that is made of a band's own states is taken to move with that band's edge from r²SCAN to HSE06. The formation energies above include that change, which is 0.33 eV for the In vacancy (+), 0.33 eV for the In vacancy (3+), 0.16 eV for the In vacancy (2+, spin 1/2), 0.33 eV for the Ga vacancy (+), 0.66 eV for the Ga vacancy (3+), 0.49 eV for the Ga vacancy (2+, spin 1/2), 0.16 eV for the Te vacancy (+, spin 1/2), 0.33 eV for interstitial Ga (3+), 0.16 eV for interstitial Ga (2+, spin 1/2), 0.33 eV for interstitial Te (4+), 0.16 eV for interstitial Te (+, spin 1/2), 0.16 eV for interstitial Te (3+, spin 1/2), 0.16 eV for In on Te (2+, spin 1/2), 0.16 eV for Ga on Te (2+, spin 1/2), 0.33 eV for Te on In (3+), 0.33 eV for the Ga₂ vacancy (2−), 0.43 eV for interstitial Ga (3−) and 0.22 eV for interstitial Ga (2−, spin 1/2)."]}, "run_times": {"this_property": ["Our DFT code, r²SCAN single point, 2 runs (12 atoms): 10 s (24 k-points) and 35 s (120 k-points) on 4 vCPUs (Intel Xeon).", "Our DFT code, r²SCAN single point with band energies, 4 runs (12 atoms, 24 k-points): from 15 s (bands at 12 k-points) to 30 s (bands at 41 k-points) on 4 vCPUs (Intel Xeon), summing to 86 s.", "Our DFT code, HSE06 single point with band energies (12 atoms, 60 k-points, bands at 6 k-points): 4.6 min on 32 vCPUs (Intel Xeon).", "Our DFT code, r²SCAN single point with band energies (12 atoms, 60 k-points, bands at 4 k-points): 15 s on 4 vCPUs (Intel Xeon 6975P-C).", "Our DFT code, r²SCAN DFPT Γ-point phonons, permittivity and Born charges with their ground state (12 atoms, 60 k-points, further k-points of its own for the field's response): 2.4 min on 16 vCPUs (AMD EPYC).", "pydefect, finite-size charge corrections, 287 runs: 2 to 3 s each on 4 vCPUs, summing to 9.7 min.", "Its runs, timed or not, include those on the perfect crystal, and any on an element, but not those behind its hull of competing phases."]}}